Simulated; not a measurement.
{"formula": "BaSeS", "space_group": "Cmcm", "property": "large polarons", "method": {"name": "r²SCAN+rVV10, by Fröhlich's model and Feynman's solution of it, from the band masses, the Born charges and the vibrations at Γ, with the response to a field in r²SCAN", "program": "dft", "known_error": "In our tests on six simple semiconductors and halides, the electrons' coupling lay within 20% of the value that follows from measurements in five (listed by Devreese, arXiv:cond-mat/0004497) and was half of it in CuCl (whose measured phonon we took from memory), and holes, edges of d or f bands and compounds of Pb, Bi or Po weren't tested."}, "notes": ["Spin–orbit coupling is left out. Where an edge is made of the levels of Se, other than s levels, it can change that carrier's mass severalfold, and the other values change with the mass.", "Masses are in electron masses, at the polar phonons' energy from each band edge, and α is the Fröhlich coupling. The model leaves out short-range forces, which can trap a carrier whatever its α.", "Here k is in the reciprocal vectors of the cell that is given.", "The remaining notes are on the crystal's structure and ground state.", "The gap in r²SCAN+rVV10 is typically 20 to 30% too narrow, by our tests."], "caution": "Some of these results are doubtful; see the notes after them.", "structure": {"cell": {"a": 4.366, "b": 19.017, "c": 4.361}, "sites": [["Ba", "4c", 0, 0.1399, 0.25], ["Se", "4c", 0, 0.4325, 0.25], ["S", "4c", 0, 0.3127, 0.25]], "relaxed_in": "r²SCAN+rVV10", "starting_structure": "a calculated one from the Alexandria database"}, "values": {"electron_frohlich_coupling": 1.98, "electron_polaron_binding_meV": 45, "electron_polaron_mass_m_e": 0.85, "hole_frohlich_coupling": 2.33, "hole_polaron_binding_meV": 53, "hole_polaron_mass_m_e": 1.1, "mean_longitudinal_polar_phonon_meV": 22}, "ground_state": {"method": "r²SCAN+rVV10", "program": "dft", "energy_above_hull_meV_per_atom": 55, "magnetic_order": "none"}, "notes_on_the_results": {"notes": ["ε∞ is 5.32 and ε₀ is 11.5, and 1/ε∞ − 1/ε₀, as a mean over directions, is 0.103. The longitudinal polar modes that screen most lie between 14 and 24 meV.", "Electrons, at a point near k = (0, 0.33, 0): the conductivity mass is 0.57, and α uses ⟨√m⟩² = 0.59. Summed over the polar modes, α is 1.98, and with a mean phonon of 22 meV the length √(ħ/2mω) is 17.2 Å. The polaron is bound by 44.5 meV, and its mass is 0.85.", "Holes, at a point near k = (0.34, 0, 0): the conductivity mass is 0.65, and α uses ⟨√m⟩² = 0.78. Summed over the polar modes, α is 2.33, and with a mean phonon of 22 meV the length √(ħ/2mω) is 14.9 Å. The polaron is bound by 52.8 meV, and its mass is 1.1. With the band's anisotropy, the coupling is taken to add to the polaron's mass as α = 2.78 would in a round band. By direction and band, the masses run from about 0.34 to 2.9 or more, so one mass stands for them only roughly.", "The lowest vibration at Γ, at 9 cm⁻¹, is too near zero to tell whether the crystal would distort.", "With so narrow a calculated gap, ε∞ and a light band's mass can be far off, and the polarons' values with them."]}, "run_times": {"this_property": ["r²SCAN+rVV10 finite-difference Γ-point phonons with their ground state (6 atoms, 128 k-points): 39 s on 16 vCPUs (Intel Xeon).", "r²SCAN DFPT permittivity and Born charges with their ground state (6 atoms, 128 k-points, further k-points of its own for the field's response): 59 s on 16 vCPUs (Intel Xeon).", "r²SCAN+rVV10 single point with band energies, 6 runs (6 atoms, 60 k-points): from 13 s (bands at 1 k-point) to 40 s (bands at 99 k-points) on 4 vCPUs (Intel Xeon), summing to 2.0 min.", "Together these used 34 vCPU-minutes."]}}